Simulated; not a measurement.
{"formula": "La2Ni4InSb3", "space_group": "P-4m2", "property": "optical response and colour of a metal", "method": {"name": "r²SCAN", "program": "dft", "known_error": "In our tests on 21 metals, its reflectance near 633 nm missed the measured one by 4 percentage points in the median, but by 19 to 28 in copper, TiN and AuAl₂, and in an earlier test by 38 in VN."}, "notes": ["The spectrum is that of independent particles, without local fields or spin–orbit coupling. The free electrons' damping isn't calculated, but taken as 0.1 eV. The transitions between bands are smeared by 0.1 eV, and their lifetimes, which would smooth peaks and dips, are left out.", "A reflectance is a flat surface's at normal incidence, and the colour is that of its mirror reflection in daylight. They and ε are means over polarisations. The film is free-standing and has that mean ε, and the sunlight is AM1.5G. The sphere is far smaller than the wavelength, and a value for a range is a mean over photon energy. The dip is the lowest clear local minimum from 390 to 750 nm, and its place is only rough.", "r²SCAN misplaces the f levels of La, so the transitions from or to them are unreliable.", "The lowest plasmon is taken as the first energy at which ε₁ rises through zero with an ε₂ under 2, or under 5 if that zero is sharp. The strongest peak of energy loss can lie far higher. Over 8 eV ε₁ often grazes zero, so the plasmon can be many eV wide, and another zero could have counted. Its energy hasn't been tested against measurement."], "values": {"unscreened_plasma_energy_of_free_electrons_eV": 3.98, "least_unscreened_plasma_energy_over_polarisations_eV": 3.31, "polarisation_of_plasmon_and_onset": "across c", "lowest_plasmon_eV": 14.51, "interband_onset_eV": null, "reflectance_percent": {"450 nm": 39, "550 nm": 45, "633 nm": 47, "650 nm": 47}, "permittivity_at_633_nm": {"ε1": 2.2, "ε2": 16}, "dip_in_reflectance": {"wavelength_nm": 720, "reflectance_percent": 42}, "interband_ε2": {"0.5 eV": 48, "0.75 eV": 27, "1 eV": 18, "1.25 eV": 15, "1.5 eV": 14, "2 eV": 15, "3 eV": 10, "5 eV": 9.1}, "colour_CIELAB": {"L*": 73, "a*": 0, "b*": 7, "C*": 7}, "sunlight_absorbed_by_an_opaque_piece_percent": 49, "daylight_through_a_10_nm_film_percent": 33, "width_of_hyperbolic_range_eV": 0.0, "absorption_of_a_small_sphere_in_water_um2_per_um3": {"400 to 700 nm": 17, "700 to 1350 nm": 8.8}, "mean_interband_ε2_from_800_to_2500_nm": 22}, "structure": {"cell": {"a": 4.422, "c": 10.271}, "sites": [["La", "2g", 0, 0.5, 0.2379], ["Ni", "1a", 0, 0, 0], ["Ni", "1b", 0.5, 0.5, 0], ["Ni", "2g", 0, 0.5, 0.6293], ["In", "1c", 0.5, 0.5, 0.5], ["Sb", "1d", 0, 0, 0.5], ["Sb", "2g", 0, 0.5, 0.874]], "relaxed_in": "r²SCAN", "starting_structure": "a calculated one from the Alexandria database"}, "ground_state": {"method": "r²SCAN", "program": "dft", "energy_above_hull_meV_per_atom": 8, "magnetic_order": "none"}, "notes_on_the_results": {"notes": ["The free electrons' plasma energy is 3.98 eV (4.3 across c and 3.3 along c). The plasmon is given for light polarised across c, where the crystal conducts best. That polarisation's ε₁ first rises through zero at 1.32 eV, but with an ε₂ of 18 that is too damped to count as a plasmon. The lowest zero that is sharp, or has little loss, is the plasmon at 14.51 eV.", "Up to 8 eV, the mean ε₂ of the transitions between bands has local peaks of 13 at 3.8 eV and 11 at 5.3 eV. For light polarised across c, the ε₂ of the transitions between bands is already over 1 at 0.3 eV, the lowest energy that is looked at, so no onset is given. A clear window, in which it stays under 1 just above the plasmon, is looked for only where the plasmon lies under 5 eV.", "At 633 nm, by axis, ε is 0.32 + 17i across c and 5.8 + 12i along c. Depending on the polarisation, it reflects 51% across c and 40% along c, a contrast of 11 points.", "Between 0.5 and 5 eV, a small sphere of it in water absorbs with its most prominent peak at 1.60 eV, where its cross-section for each volume is 12 μm² per μm³ and ε is 1.2 + 8.4i for the polarisation that absorbs most. By 5 eV that cross-section has risen further, to 45. The sphere's plasmon needs ε₁ near −3.5 and a small ε₂.", "From 4.31 eV to 4.71 eV, ε₁ is negative for one polarisation and positive for another, and that is the widest of several such stretches. But to count as hyperbolic it has to be larger in size than ε₂ in both, and no such range is 0.05 eV wide. Within that stretch it comes nearest at 4.52 eV, where ε is −0.93 + 9.4i across c and 1.7 + 8.2i along c."]}, "run_times": {"this_property": ["r²SCAN single point with independent-particle optics (10 atoms, 294 k-points, 147-point k-mesh for the optics, 180 bands, k·p interpolation between the k-points): 2.0 min on 4 vCPUs (AMD EPYC)."]}}